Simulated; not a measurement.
{"formula": "ZnTe", "space_group": "F-43m", "property": "relaxed structure and ground state", "method": {"name": "PBEsol", "program": "dft", "in_general": "The crystal is relaxed with density functional theory in a plane-wave PAW code, using PBEsol, a GGA functional, with spin. DFT starts from a learned potential's guess (PET-MAD or PET-OMat) where that lies near the starting structure, and from the starting structure too where the guess goes far. A few collinear magnetic orders are tried wherever a moment survives, and the relaxation keeps the starting symmetry unless such an order lowers it. All this is at 0 K, for perfectly ordered crystals, without zero-point energy, spin–orbit coupling, a Hubbard U or long-range dispersion forces.", "caveats": ["Spin–orbit coupling, which is left out, may narrow this gap. In our tests on 257 tellurides, pooled over methods from PBE and r²SCAN to hybrids and G₀W₀, it took 0.2 eV off the gap in the median, and up to 0.6."]}, "structure": {"cell": {"a": 6.068}, "sites": [["Zn", "4a", 0, 0, 0], ["Te", "4c", 0.25, 0.25, 0.25]], "relaxed_in": "PBEsol", "starting_structure": "a measured one from the Crystallography Open Database", "before_relaxation": {"space_group": "F-43m", "cell": {"a": 6.079}, "sites": [["Zn", "4a", 0, 0, 0], ["Te", "4c", 0.25, 0.25, 0.25]]}}, "values": {"volume_Å3_per_atom": 27.92, "density_g_per_cm3": 5.74, "formation_energy_eV_per_atom": -0.403, "band_gap_eV": 1.23, "least_direct_gap_eV": 1.23, "magnetic_order": "none"}, "measured": ["Measured at an unlisted temperature: a = 6.089 Å (Juza et al., Zeitschrift für anorganische und allgemeine Chemie 285, 61, 1956; COD 1540181). The relaxed volume is 1.0% smaller.", "The calculation began from the structure of COD 1523214 (Baudour et al., Journal of Physics and Chemistry of Solids, 1989, doi:10.1016/0022-3697(89)90493-9)."], "notes_on_the_results": {"notes": ["Relaxed ZnTe: space group F-43m, 2 atoms in the primitive cell, 27.92 Å³ per atom, 5.74 g/cm³", "Neighbours: Zn has 4 Te at 2.63 Å [ZnTe₄ tetrahedron]. Te has 4 Zn at 2.63 Å.", "Formation energy: −0.403 eV per atom, from hcp Zn (space group P6_3/mmc) and trigonal Te (space group P3_121).", "Magnetism: no moments survive from a start with parallel spins.", "Band gap (PBEsol): 1.23 eV, direct, at Γ. Spin–orbit coupling, which is left out, may narrow this gap. In our tests on 257 tellurides, pooled over methods from PBE and r²SCAN to hybrids and G₀W₀, it took 0.2 eV off the gap in the median, and up to 0.6."]}, "run_times": {"this_calculation": ["PBEsol single point, 2 runs (2 atoms): 1 s (9×9×9 k-mesh) and 2 s (6×6×6 k-mesh, spin-polarised) on 4 vCPUs (Intel Xeon).", "PBEsol relaxation (2 atoms, 6×6×6 k-mesh, 4 steps): 3 s on 4 vCPUs (Intel Xeon).", "PBEsol single point with band energies, 2 runs (2 atoms, 6×6×6 k-mesh): 1 s (bands at 45 k-points) and 1 s (bands at 9 k-points) on 4 vCPUs (Intel Xeon).", "Together these used 32 vCPU-seconds."]}}